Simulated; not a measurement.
{"formula": "NdRu4Sb12", "space_group": "Im-3", "property": "Mössbauer parameters", "of": {"nucleus": "99Ru"}, "method": {"name": "r²SCAN", "program": "our DFT code", "known_error": "In our tests its isomer shifts missed 11 measured ones by 0.06 mm/s on average, of a range of 1.9."}, "notes": ["The parameters are for atoms at rest. Velocities are for the γ ray of 89.4 keV. The coupling is eQVzz, for the excited level's tabulated quadrupole moment Q of +231 mb (Stone, IAEA, INDC(NDS)-0833, 2021).", "The isomer shift is against Ru metal, from the density at the nucleus by a straight line that is fitted to the measured shifts of 11 sites. Four of those are complex ions, which we calculated in salts of our own choice. We haven't compared this nucleus's calculated couplings with measured ones. Any hyperfine field from the 4f moments of Nd is left out.", "Spin–orbit coupling is left out, which can move the gradients at and beside Sb. In our tests it moved some heavy elements' by next to nothing, and Bi's in Bi₂Se₃ by over half.", "The remaining notes are on the crystal's structure and ground state.", "Nd is calculated as trivalent, with its 4f electrons held in the core, so their moment and levels are left out. Its PAW file is pslibrary's, regenerated with an added f projector that was set by agreement with VASP.", "The ground state's values with spin–orbit coupling are our DFT code's without it, plus the changes that VASP finds in r²SCAN, since our DFT code can't add it with our PAW files that hold 4f electrons in the core."], "values": {"sites": {"Ru": {"isomer_shift_mm_per_s": -0.5, "quadrupole_coupling_mm_per_s": 0.45, "Vzz_1e21_V_per_m2": 5.86, "asymmetry": 0, "Vzz_axis": "along ⟨111⟩"}}}, "structure": {"cell": {"a": 9.33}, "sites": [["Nd", "2a", 0, 0, 0], ["Ru", "8c", 0.25, 0.25, 0.25], ["Sb", "24g", 0, 0.1577, 0.3407]], "relaxed_in": "r²SCAN", "starting_structure": "a calculated one from the Materials Project"}, "ground_state": {"method": "r²SCAN", "program": "our DFT code", "energy_above_hull_meV_per_atom": 0, "magnetic_order_without_4f_moments": "none"}, "notes_on_the_results": {"notes": ["By Löwdin's projections, Ru's d orbitals hold 7.64 electrons, and dxy + dx²−y² − (dxz + dyz)/2 − dz² is +0.02, with z along the axis of Vzz. These counts move charge from anions to cations, so they compare only between sites with like neighbours, and to about 0.03 electron. A positive imbalance makes Vzz more positive, but uneven p orbitals, which aren't counted, often outweigh it."]}, "run_times": {"this_property": ["Our DFT code, r²SCAN single point with electric field gradients (17 atoms, 8×8×8 k-mesh): 14 s on 16 vCPUs (AMD EPYC).", "Our DFT code, r²SCAN single point with electric field gradients (17 atoms, 6×6×6 k-mesh): 20 s on 4 vCPUs (AMD EPYC).", "Our DFT code, r²SCAN single point (17 atoms, 6×6×6 k-mesh): 33 s on 4 vCPUs (AMD EPYC).", "Together these used 7.3 vCPU-minutes."]}}